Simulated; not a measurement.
{"formula": "BaSr2Pd2", "space_group": "Cmc2_1", "property": "optical response and colour of a metal", "method": {"name": "r²SCAN+rVV10", "program": "dft", "known_error": "In our tests on 21 metals, its reflectance near 633 nm missed the measured one by 4 percentage points in the median, but by 19 to 28 in copper, TiN and AuAl₂, and in an earlier test by 38 in VN."}, "notes": ["The spectrum is that of independent particles, without local fields or spin–orbit coupling. The free electrons' damping isn't calculated, but taken as 0.1 eV. The transitions between bands are smeared by 0.1 eV, and their lifetimes, which would smooth peaks and dips, are left out.", "A reflectance is a flat surface's at normal incidence, and the colour is that of its mirror reflection in daylight. They and ε are means over polarisations. The film is free-standing and has that mean ε, and the sunlight is AM1.5G. The sphere is far smaller than the wavelength, and a value for a range is a mean over photon energy.", "Local fields would change ε most for light polarised perpendicular to its layers.", "The lowest plasmon is taken as the first energy at which ε₁ rises through zero with an ε₂ under 2, or under 5 if that zero is sharp. The strongest peak of energy loss can lie far higher."], "values": {"unscreened_plasma_energy_of_free_electrons_eV": 1.98, "least_unscreened_plasma_energy_over_polarisations_eV": 1.35, "polarisation_of_plasmon_and_onset": "along c", "lowest_plasmon_eV": 6.94, "interband_onset_eV": null, "reflectance_percent": {"450 nm": 41, "550 nm": 45, "633 nm": 46, "650 nm": 48}, "permittivity_at_633_nm": {"ε1": -2.2, "ε2": 9.9}, "interband_ε2": {"0.5 eV": 33, "0.75 eV": 44, "1 eV": 29, "1.25 eV": 19, "1.5 eV": 16, "2 eV": 9.6, "3 eV": 7.0, "5 eV": 2.9}, "plasmonic_quality_−ε1/ε2_at_633_nm": 0.22, "colour_CIELAB": {"L*": 73, "a*": -1, "b*": 4, "C*": 4}, "sunlight_absorbed_by_an_opaque_piece_percent": 48, "daylight_through_a_10_nm_film_percent": 42, "width_of_hyperbolic_range_eV": 0.0, "absorption_of_a_small_sphere_in_water_um2_per_um3": {"400 to 700 nm": 28, "700 to 1350 nm": 8.5}, "mean_interband_ε2_from_800_to_2500_nm": 28}, "structure": {"cell": {"a": 4.513, "b": 23.548, "c": 6.345}, "sites": [["Ba", "4a", 0, 0.1072, 0], ["Sr", "4a", 0, 0.2713, 0.2202], ["Sr", "4a", 0, 0.4351, 0.9934], ["Pd", "4a", 0, 0.1539, 0.4954], ["Pd", "4a", 0, 0.3234, 0.7294]], "relaxed_in": "r²SCAN+rVV10", "starting_structure": "a calculated one from the Alexandria database"}, "ground_state": {"method": "r²SCAN+rVV10", "program": "dft", "energy_above_hull_meV_per_atom": 36, "magnetic_order": "none"}, "notes_on_the_results": {"notes": ["The free electrons' plasma energy is 1.98 eV (2.1 along a, 1.3 along b and 2.3 along c). The plasmon is given for light polarised along c, where the crystal conducts best. That polarisation's ε₁ first rises through zero at 0.53 eV, but with an ε₂ of 28 that is too damped to count as a plasmon. The lowest zero that is sharp, or has little loss, is the plasmon at 6.94 eV. By axis, the lowest plasmons are: 6.19 eV (a zero at 0.38 eV is too damped) along a, 6.36 eV (a zero at 1.95 eV is too damped) along b and 6.94 eV (a zero at 0.53 eV is too damped) along c.", "For light polarised along c, the ε₂ of the transitions between bands is already over 1 at 0.3 eV, the lowest energy that is looked at, so no onset is given. A clear window, in which it stays under 1 just above the plasmon, is looked for only where the plasmon lies under 5 eV.", "At 633 nm, by axis, ε is −3.9 + 11i along a, 0.09 + 7.0i along b and −2.9 + 12i along c. Depending on the polarisation, it reflects 52% along a, 36% along b and 51% along c, a contrast of 16 points.", "Between 0.5 and 5 eV, a small sphere of it in water absorbs with its most prominent peak at 4.80 eV, where its cross-section for each volume is 110 μm² per μm³ and ε is −1.4 + 2.7i. The sphere's plasmon needs ε₁ near −3.5 and a small ε₂.", "From 1.96 eV to 3.96 eV, ε₁ is negative for one polarisation and positive for another, and that is the widest of several such stretches. But to count as hyperbolic it has to be larger in size than ε₂ in both, and no such range is 0.05 eV wide. Within that stretch it comes nearest at 2.12 eV, where ε is −2.7 + 11i along a, 1.4 + 7.8i along b and −1.5 + 11i along c."]}, "run_times": {"this_property": ["r²SCAN+rVV10 single point with independent-particle optics (10 atoms, 200 k-points, 208 bands, k·p interpolation between the k-points): 88 s on 16 vCPUs (AMD EPYC)."]}}